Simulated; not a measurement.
{"formula": "Sr2AuGe", "space_group": "P2_1/m", "property": "Mössbauer parameters", "of": {"nucleus": "197Au"}, "method": {"name": "r²SCAN", "program": "dft", "known_error": "Those of linear gold(I) were 11 to 38% too small, and those of square-planar gold(III) up to 1.9 mm/s off, most of all where the measured one is near zero."}, "notes": ["Spin–orbit coupling is left out, which can move the gradients at and beside Au. In our tests it moved some heavy elements' by next to nothing, and Bi's in Bi₂Se₃ by over half.", "The line was fitted to shifts from −1.47 to +2.45 mm/s, so one outside that range may be further off."], "structure": {"cell": {"a": 6.11, "b": 4.643, "c": 8.789, "beta": 108.77}, "sites": [["Sr", "2e", 0.2064, 0.25, 0.4237], ["Sr", "2e", 0.7142, 0.25, 0.9342], ["Au", "2e", 0.1644, 0.25, 0.7799], ["Ge", "2e", 0.6471, 0.25, 0.2859]], "relaxed_in": "r²SCAN", "starting_structure": "a calculated one from the Alexandria database"}, "values": {"sites": {"Au": {"isomer_shift_mm_per_s": null, "quadrupole_splitting_mm_per_s": 4.82, "Vzz_1e21_V_per_m2": 41.5, "asymmetry": 0.77, "Vzz_axis": "at 89° to its shortest bond (to Ge)"}}}, "ground_state": {"method": "r²SCAN", "program": "dft", "energy_above_hull_meV_per_atom": 58, "magnetic_order": "none"}, "notes_on_the_results": {"notes": ["The parameters are for atoms at rest. Velocities are for the γ ray of 77.3 keV. The splitting has the sign of eQVzz, for the ground level's tabulated quadrupole moment Q of +547 mb (Stone, IAEA, INDC(NDS)-0833, 2021).", "At Au the isomer shift comes out as +5.47 mm/s.", "By Löwdin's projections in the DFT code, Au's d orbitals hold 9.64 electrons, and dxy + dx²−y² − (dxz + dyz)/2 − dz² is −0.04, with z along the axis of Vzz. These counts move charge from anions to cations, so they compare only between sites with like neighbours, and to about 0.03 electron. A positive imbalance makes Vzz more positive, but uneven p orbitals, which aren't counted, often outweigh it.", "The isomer shift is against a source in Pt, from the density at the nucleus by a straight line that is fitted to the measured shifts of 12 sites. It misses those by nearly a fifth of their range, so the shift isn't given as a value."]}, "run_times": {"this_property": ["r²SCAN single point with electric field gradients (8 atoms, 1,680 k-points): 84 s on 16 vCPUs (Intel Xeon).", "r²SCAN single point with electric field gradients on a coarser k-mesh as a check (8 atoms, 864 k-points): 1.9 min on 4 vCPUs (Intel Xeon).", "r²SCAN single point (8 atoms, 378 k-points): 15 s on 16 vCPUs (AMD EPYC).", "Together these used 34 vCPU-minutes."]}}